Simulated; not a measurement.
{"formula": "C9H10BrNO", "space_group": "Cc", "property": "effective masses", "method": {"name": "r²SCAN+rVV10 without spin–orbit coupling or phonons, as the bare bands' conductivity masses, averaged over each edge's carriers at 300 K", "program": "The DFT code and BoltzTraP2 26.3.1"}, "notes": ["A carrier's mass is the harmonic mean over directions.", "The distance to the next band is the least at one k-point, among the states within 0.1 eV of the edge.", "Coordinates of k are in the reciprocal axes of the conventional cell.", "The remaining notes are on the crystal's structure and ground state.", "In a crystal of molecules, the gap in r²SCAN+rVV10 was typically 35 to 45% narrower than by G₀W₀ in our tests."], "caution": "Some of these results are doubtful; see the notes after them.", "structure": {"cell": {"a": 22.227, "b": 5.827, "c": 7.222, "beta": 107.22}, "sites": [["C", "4a", 0, 0.036, 0], ["C", "4a", 0.022, 0.4537, 0.8454], ["C", "4a", 0.06, 0.0843, 0.9886], ["C", "4a", 0.0701, 0.2933, 0.9108], ["C", "4a", 0.27, 0.1619, 0.5915], ["C", "4a", 0.2836, 0.314, 0.4371], ["C", "4a", 0.3892, 0.3684, 0.4557], ["C", "4a", 0.4507, 0.3068, 0.4355], ["C", "4a", 0.4624, 0.0971, 0.3573], ["H", "4a", 0.0313, 0.3849, 0.2845], ["H", "4a", 0.098, 0.0386, 0.5382], ["H", "4a", 0.2229, 0.2056, 0.6012], ["H", "4a", 0.2447, 0.2959, 0.3028], ["H", "4a", 0.2693, -0.0183, 0.5471], ["H", "4a", 0.2867, 0.4941, 0.4831], ["H", "4a", 0.3301, 0.043, 0.8249], ["H", "4a", 0.3863, 0.4639, 0.021], ["H", "4a", 0.4245, 0.0264, 0.8058], ["H", "4a", 0.4911, 0.3734, 0.0601], ["O", "4a", 0.3161, 0.1974, 0.7713], ["N", "4a", 0.3411, 0.2393, 0.4004], ["Br", "4a", 0.1508, 0.3596, 0.8853]], "relaxed_in": "r²SCAN+rVV10", "starting_structure": "a measured one from the Crystallography Open Database"}, "values": {"electron_mass_mₑ": 3.5, "electron_masses_by_direction_mₑ": {"at 3° from c": 2.4, "along b": 2.7, "at 3° from the normal to the bc plane": 17}, "electron_density_of_states_mass_mₑ": 4.2, "effective_density_of_conduction_states_at_300_K_per_cm3": 2.2e+20, "conduction_bottom_at": "Γ", "distance_to_the_next_conduction_band_eV": 0.27, "hole_mass_mₑ": 6.5, "hole_masses_by_direction_mₑ": {"at 3° from a": 2.5, "at 3° from the normal to the ab plane": 22, "along b": 44}, "hole_density_of_states_mass_mₑ": 14, "effective_density_of_valence_states_at_300_K_per_cm3": 1.4e+21, "valence_top_at": "near k = (0.35, 0, −0.41)", "distance_to_the_next_valence_band_eV": 0.0}, "ground_state": {"method": "r²SCAN+rVV10", "program": "dft", "energy_above_hull_meV_per_atom": 261, "magnetic_order": "none"}, "notes_on_the_results": {"notes": ["HSE06 puts the valence top at Γ, so the holes' masses may differ from these.", "The remaining notes are on the crystal's structure and ground state.", "Its volume ends 5% smaller than in the measured structure from which it began. The calculation leaves out thermal and zero-point expansion."], "on_the_method": {"known_error": "We have no test on crystals of molecules or on bands as narrow as its electrons' and holes', whose masses depend strongly on the functional, and whose real carriers often hop as small polarons."}}, "run_times": {"this_property": ["r²SCAN+rVV10 single point with band energies, 7 runs (44 atoms, 24 k-points): from 10 s (bands at 2 k-points) to 67 s (bands at 320 k-points) on 16 vCPUs (AMD EPYC), summing to 4.2 min.", "BoltzTraP2, band interpolation and Boltzmann transport (44 atoms, 7 bands, 605 irreducible k-points): 20 s on 4 vCPUs (AMD EPYC).", "Together these used 69 vCPU-minutes."]}}